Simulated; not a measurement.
{"conductor": "TaN (WC type)", "boundary": "Σ7 (21-30) twin boundary", "disorientation_deg": 38.2, "series": ["The resistance of grain boundaries in TaN (WC type): twins by 180° on planes through [0001]", "The resistance of grain boundaries in TaN (WC type): twins by 180° about the boundary's normal", "The resistance of the Σ7 (21-30) twin boundary in WC type conductors"], "method": "Landauer transmission at zero bias between two semi-infinite perfect crystals, from plane-wave PAW DFT in our DFT code, in r²SCAN, PBEsol, LAK (the meta-GGA of Lebeda, Aschebrock and Kümmel) and PBEsol+SOC (with spin–orbit coupling), all on one structure. The junction's potential comes from a slab of 142 atoms, with about 25 Å or more of each crystal, k-points that span 57 Å or more, Fermi–Dirac occupations at 300 K and no search for lower electronic states. Each crystal's potential comes from a bulk run of its own. The plane waves fade out smoothly around 510 eV in r²SCAN, 480 eV in PBEsol, 570 eV in LAK and 480 eV in PBEsol+SOC. The conductance per area, G, is averaged over the electrons' energies at 300 K, with the atoms at rest, and is summed over 897 inequivalent k-points in r²SCAN, which the program refined. With G₁ and G₂ the perfect crystals' ballistic conductances, the specific resistance is 1/G − (1/G₁ + 1/G₂)/2, a formula that takes the arriving electrons' directions to be randomised. 1 fΩ m² is 10⁻¹⁵ Ω m². In r²SCAN, PBEsol, LAK and PBEsol+SOC we left out the program's second self-consistent run, at 300 K and on refined k-points.", "structure_found_by": "The clean boundary is flat, ordered and at 0 K. 1,916 trials on interatomic potentials, ranked by the learned potential PET-MAD, proposed its forms, at the crystal's own composition. r²SCAN relaxed the best in a periodic bicrystal, whose boundaries are about 13 Å apart, and this is the lowest that ended soundly, or the simplest that ties with it. It was then set between two perfect crystals at r²SCAN's lattice, which were held at the offset of that bicrystal's grains, and r²SCAN relaxed the 19 Å between them again, in a slab with about 7 Å or more of each.", "tests": "On 15 ordered grain boundaries in 11 conductors, 25 Å of each crystal in the slab changed the resistance by at most 0.5%. Relaxing a region about 10 Å thicker around each of those boundaries changed its resistance by at most 2%. As a second code, SIESTA with TBtrans repeated 200 of our smaller ordered boundaries in PBEsol, on the same structures and by the same formula. Of those, 95 had a guest, and 183 were drawn at random. It gave no result on 2 more. Our DFT code's whole resistance differed from SIESTA's by a median 1.3%, and by at most 20%.", "lab_check": "We found no usable measurement of the resistance of a boundary or fault in such a compound. On elemental metals' clean boundaries this method missed its lab check, as in earlier studies, since real polycrystals resisted up to several times as much.", "doubts": ["Some of these results are doubtful; see the notes after them."], "results": {"r²SCAN": {"specific_resistance_fOhm_m2": 355, "conductance_per_fOhm_m2": 0.002609, "perfect_crystal's_ballistic_conductance_per_fOhm_m2": 0.0348, "percent_of_channels_reflected": 92.5, "program's_estimate_of_the_k_sum's_error_in_the_conductance_percent": 1.0}, "PBEsol": {"specific_resistance_fOhm_m2": 126, "conductance_per_fOhm_m2": 0.006732, "perfect_crystal's_ballistic_conductance_per_fOhm_m2": 0.0453, "percent_of_channels_reflected": 85.1, "program's_estimate_of_the_k_sum's_error_in_the_conductance_percent": 0.9}, "LAK": {"specific_resistance_fOhm_m2": 872, "conductance_per_fOhm_m2": 0.001103, "perfect_crystal's_ballistic_conductance_per_fOhm_m2": 0.0288, "percent_of_channels_reflected": 96.2, "program's_estimate_of_the_k_sum's_error_in_the_conductance_percent": 1.0}, "PBEsol+SOC": {"specific_resistance_fOhm_m2": 178, "conductance_per_fOhm_m2": 0.004239, "perfect_crystal's_ballistic_conductance_per_fOhm_m2": 0.0173, "percent_of_channels_reflected": 75.5, "program's_estimate_of_the_k_sum's_error_in_the_conductance_percent": 1.0}}, "range_across_methods_as_percent_of_their_mean": 194.8, "resistivity_that_one_such_boundary_across_a_line_every_10_nm_would_add_uOhm_cm": {"r²SCAN": 3550, "PBEsol": 1260, "LAK": 8720, "PBEsol+SOC": 1780}, "copper_calculated_likewise": {"boundary": "Σ5 (210)[001] symmetric tilt boundary", "specific_resistance_fOhm_m2": {"r²SCAN": 0.142, "PBEsol": 0.14, "LAK": 0.146}, "this_boundary's_over_that": {"r²SCAN": 2500, "PBEsol": 900, "LAK": 6000}}, "the_boundary": {"about": "In r²SCAN, for the clean boundary in the periodic bicrystal. A bond joins unlike atoms within 2.78 Å. An atom is disturbed if its neighbours lie, as a root mean square, over a tenth of the shortest bond from their places in either grain.", "lattice_constants_A": [2.937, 2.937, 2.885], "energy_J_m2": 2.008, "excess_volume_A3_per_A2": 0.55, "repeat's_area_A2": 22.4, "the_boundary's_plane_is": "no mirror or glide plane", "disturbed_atoms_per_nm2": 75.9, "net_bonds_missing_per_nm2": 31.2, "shortest_distances_A": {"bicrystal": {"N–N": 2.54, "N–Ta": 1.96, "Ta–Ta": 2.88}, "bulk": {"N–N": 2.88, "N–Ta": 2.23, "Ta–Ta": 2.88}}}, "its_electrons": {"method": "r²SCAN", "percent_reflected_at_0.15_eV_below_the_Fermi_level_at_it_and_0.15_eV_above": [78, 94, 97], "least_and_most_Bader_charge_e": {"between_the_crystals": {"N": [-1.72, -1.61], "Ta": [0.9, 2.08]}, "in_the_lower_crystal": {"N": -1.66, "Ta": 1.66}}}, "structure": {"repeat_in_the_plane_A": [[2.8847, 0.0, 0.0], [0.0, 7.7693, 0.0]], "lower_crystal": {"fills_the_heights_below_A": 3.818, "vectors_A": [[2.8847, 0.0, 0.0], [0.0, 7.7693, 0.0], [0.0, -2.7747, 0.9612]], "atoms_A": [["Ta", 0.0, 0.932, 6.381], ["N", 1.442, 1.487, 7.983]]}, "atoms_between_A": [["N", 1.442, 4.816, 4.138], ["Ta", 0.0, 6.48, 4.456], ["N", 1.442, 2.04, 5.1], ["Ta", 0.0, 3.706, 5.424], ["N", 1.442, 7.037, 6.055], ["Ta", 0.0, 0.933, 6.378], ["N", 1.442, 4.258, 7.016], ["Ta", 0.0, 5.927, 7.339], ["N", 1.442, 1.495, 7.982], ["Ta", 0.0, 3.156, 8.331], ["N", 1.442, 6.472, 8.926], ["Ta", 0.0, 0.381, 9.254], ["N", 1.442, 3.81, 9.757], ["Ta", 0.0, 5.341, 10.264], ["N", 1.442, 0.718, 10.772], ["Ta", 1.442, 2.608, 11.432], ["N", 1.442, 6.118, 11.676], ["N", 0.0, 3.981, 12.044], ["Ta", 0.0, 7.601, 12.084], ["Ta", 1.442, 4.934, 13.366], ["N", 1.442, 2.909, 14.163], ["Ta", 1.442, 0.972, 14.454], ["N", 1.442, 5.155, 15.431], ["Ta", 0.0, 3.562, 15.578], ["N", 1.442, 0.114, 16.323], ["Ta", 0.0, 6.296, 16.516], ["N", 1.442, 2.936, 17.183], ["Ta", 0.0, 1.274, 17.461], ["N", 1.442, 5.735, 18.135], ["Ta", 0.0, 4.056, 18.458], ["N", 1.442, 0.737, 19.088], ["Ta", 0.0, 6.837, 19.413], ["N", 1.442, 3.504, 20.06], ["Ta", 0.0, 1.837, 20.373], ["N", 1.442, 6.281, 21.019], ["Ta", 0.0, 4.615, 21.339], ["N", 1.442, 1.286, 21.982], ["Ta", 0.0, 7.39, 22.302]], "upper_crystal": {"fills_the_heights_above_A": 22.625, "vectors_A": [[-2.8847, 0.0, 0.0], [0.0, -7.7693, 0.0], [0.0, 2.7747, 0.9612]], "atoms_A": [["Ta", 0.0, 6.838, 19.421], ["N", -1.442, 6.283, 21.023]]}}, "notes_on_the_results": {"doubts": ["Its disturbed atoms lie in separate layers, or spread over more than 9 Å, so it may include a fault beside the named boundary, and its values are those of the whole.", "Few or none of the search's random starts led straight to this form, so a lower one may well exist.", "In r²SCAN, PBEsol, LAK and PBEsol+SOC: a crystal has few channels. ", "In PBEsol+SOC: the program warned of cutoff below recommended."]}, "run_times": ["r²SCAN relaxation between two leads, in our DFT code (68 atoms): 170 s on 32 vCPUs (AMD EPYC).", "r²SCAN transmission in our DFT code (142 atoms): 123 s on one H100.", "PBEsol transmission in our DFT code (142 atoms): 104 s on one H100.", "LAK transmission in our DFT code (142 atoms): 127 s on one H100.", "transmission in our DFT code, with no result as it ran out of memory: 173 s on one H100.", "PBEsol+SOC transmission in our DFT code, in which at least one calculation stopped for want of memory: 1,423 s on 32 vCPUs (Intel Xeon).", "PBEsol+SOC transmission in our DFT code (142 atoms): 719 s on one H100."]}